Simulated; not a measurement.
{"series": "A free film of a compound in the phase monoclinic (P2₁/c) with (-111) faces, 5 layers of cations thick, at its crystal's own lattice, with 3 × (NH3 taken up) on each face of the cell", "what_changes": "the compound", "about": "These values are gathered from the members' own records, and the series may have further members that aren't given here. A pair of members is compared in the methods that have both. The methods disagree on it if two put it in opposite orders, each by more than any stated margin, and it's otherwise too close to tell if one is within that margin. Signs are counted likewise. A percentage is null where the mean size is within the margin. Agreement between methods doesn't show that they're right.", "quantities": [{"quantity": "the mean surface energy of its two faces, against free NH3 at 0 K, in J/m²", "methods_and_checks": ["Single points, in VASP unless another code is named, on r²SCAN+rVV10 structures that the learned potential PET-MAD searched, at 0 K with static nuclei. One-shot HSE06 is HSE06's energy and levels on r²SCAN+rVV10's orbitals, without self-consistency. r²SCAN+rVV10's adsorption energies of water, with no vibrations, against 10 heats measured on oxides' powders: 39% off on average (our mark is 25%), and 10 are too large in size; the changes between them are 59% off (mark 50%), and 26 of 33 go the right way. This missed our marks. r²SCAN+rVV10's adsorption energies of water and ammonia, with no vibrations, against 6 from thermal desorption off single faces of TiO2 and MgO: 24% off on average (our mark is 25%), and 5 are too large in size; the changes between them are 40% off (mark 50%), and 6 of 6 go the right way. This met our marks. r²SCAN+rVV10's surface energies with water, against 7 measured on powders: 62% off on average (our mark is 25%), and 0 are too large in size; the changes between them are 92% off (mark 50%), and 13 of 17 go the right way. This missed our marks. A search with twice the effort, from another seed, found a lower form, by over 0.02 J/m², in 3 of 34 films with an ending or moved ions that keep their phase. The largest gain was 0.09 J/m², or 8% of their mean surface energy. The records give the forms so found, but a film with no such start may have missed as much."], "members": [{"member": "HfO2", "r²SCAN+rVV10": 0.29, "r²SCAN": 0.246, "PBEsol": 0.167, "LDA": -0.019, "one-shot HSE06": 0.291}, {"member": "ZrO2", "r²SCAN+rVV10": 0.276, "r²SCAN": 0.237, "PBEsol": 0.173, "LDA": -0.001, "one-shot HSE06": 0.285}, {"member": "Hf0.5Zr0.5O2", "r²SCAN+rVV10": 0.283, "r²SCAN": 0.24, "PBEsol": 0.169, "LDA": -0.009, "one-shot HSE06": 0.286}], "agreement": {"margin": 0.02, "all methods": {"on_each_member's_sign": {"agree": 0, "disagree": 0, "too_close_to_tell": 3}, "on_each_pair's_order": {"agree": 0, "disagree": 0, "too_close_to_tell": 3}}, "r²SCAN against r²SCAN+rVV10": {"on_each_member's_sign": {"agree": 3, "disagree": 0}, "on_each_pair's_order": {"agree": 0, "disagree": 0, "too_close_to_tell": 3}, "mean_difference": -0.042, "mean_absolute_difference_as_percent_of_the_mean_size": 14.8, "mean_absolute_difference_in_changes_between_members_as_percent_of_their_mean_size": null}, "PBEsol against r²SCAN+rVV10": {"on_each_member's_sign": {"agree": 3, "disagree": 0}, "on_each_pair's_order": {"agree": 0, "disagree": 0, "too_close_to_tell": 3}, "mean_difference": -0.113, "mean_absolute_difference_as_percent_of_the_mean_size": 40.0, "mean_absolute_difference_in_changes_between_members_as_percent_of_their_mean_size": null}, "LDA against r²SCAN+rVV10": {"on_each_member's_sign": {"agree": 0, "disagree": 0, "too_close_to_tell": 3}, "on_each_pair's_order": {"agree": 0, "disagree": 0, "too_close_to_tell": 3}, "mean_difference": -0.293, "mean_absolute_difference_as_percent_of_the_mean_size": 103.4, "mean_absolute_difference_in_changes_between_members_as_percent_of_their_mean_size": null}, "one-shot HSE06 against r²SCAN+rVV10": {"on_each_member's_sign": {"agree": 3, "disagree": 0}, "on_each_pair's_order": {"agree": 0, "disagree": 0, "too_close_to_tell": 3}, "mean_difference": 0.00433, "mean_absolute_difference_as_percent_of_the_mean_size": 1.5, "mean_absolute_difference_in_changes_between_members_as_percent_of_their_mean_size": null}}}, {"quantity": "the film's energy over the compound's usual crystal, against free NH3 at 0 K, in meV per cation", "methods_and_checks": ["Single points, in VASP unless another code is named, on r²SCAN+rVV10 structures that the learned potential PET-MAD searched, at 0 K with static nuclei. One-shot HSE06 is HSE06's energy and levels on r²SCAN+rVV10's orbitals, without self-consistency. r²SCAN+rVV10's adsorption energies of water, with no vibrations, against 10 heats measured on oxides' powders: 39% off on average (our mark is 25%), and 10 are too large in size; the changes between them are 59% off (mark 50%), and 26 of 33 go the right way. This missed our marks. r²SCAN+rVV10's adsorption energies of water and ammonia, with no vibrations, against 6 from thermal desorption off single faces of TiO2 and MgO: 24% off on average (our mark is 25%), and 5 are too large in size; the changes between them are 40% off (mark 50%), and 6 of 6 go the right way. This met our marks. r²SCAN+rVV10's surface energies with water, against 7 measured on powders: 62% off on average (our mark is 25%), and 0 are too large in size; the changes between them are 92% off (mark 50%), and 13 of 17 go the right way. This missed our marks. A search with twice the effort, from another seed, found a lower form, by over 0.02 J/m², in 3 of 34 films with an ending or moved ions that keep their phase. The largest gain was 0.09 J/m², or 8% of their mean surface energy. The records give the forms so found, but a film with no such start may have missed as much."], "members": [{"member": "HfO2", "r²SCAN+rVV10": 78.9, "r²SCAN": 67.0, "PBEsol": 45.4, "LDA": -5.2, "one-shot HSE06": 79.1}, {"member": "ZrO2", "r²SCAN+rVV10": 76.6, "r²SCAN": 65.8, "PBEsol": 48.0, "LDA": -0.1, "one-shot HSE06": 78.8}, {"member": "Hf0.5Zr0.5O2", "r²SCAN+rVV10": 77.6, "r²SCAN": 65.9, "PBEsol": 46.4, "LDA": -2.4, "one-shot HSE06": 78.6}], "agreement": {"margin": 3.0, "all methods": {"on_each_member's_sign": {"agree": 0, "disagree": 1, "too_close_to_tell": 2}, "on_each_pair's_order": {"agree": 0, "disagree": 0, "too_close_to_tell": 3}}, "r²SCAN against r²SCAN+rVV10": {"on_each_member's_sign": {"agree": 3, "disagree": 0}, "on_each_pair's_order": {"agree": 0, "disagree": 0, "too_close_to_tell": 3}, "mean_difference": -11.5, "mean_absolute_difference_as_percent_of_the_mean_size": 14.8, "mean_absolute_difference_in_changes_between_members_as_percent_of_their_mean_size": null}, "PBEsol against r²SCAN+rVV10": {"on_each_member's_sign": {"agree": 3, "disagree": 0}, "on_each_pair's_order": {"agree": 0, "disagree": 0, "too_close_to_tell": 3}, "mean_difference": -31.1, "mean_absolute_difference_as_percent_of_the_mean_size": 40.0, "mean_absolute_difference_in_changes_between_members_as_percent_of_their_mean_size": null}, "LDA against r²SCAN+rVV10": {"on_each_member's_sign": {"agree": 0, "disagree": 1, "too_close_to_tell": 2}, "on_each_pair's_order": {"agree": 0, "disagree": 0, "too_close_to_tell": 3}, "mean_difference": -80.3, "mean_absolute_difference_as_percent_of_the_mean_size": 103.3, "mean_absolute_difference_in_changes_between_members_as_percent_of_their_mean_size": null}, "one-shot HSE06 against r²SCAN+rVV10": {"on_each_member's_sign": {"agree": 3, "disagree": 0}, "on_each_pair's_order": {"agree": 0, "disagree": 0, "too_close_to_tell": 3}, "mean_difference": 1.13, "mean_absolute_difference_as_percent_of_the_mean_size": 1.5, "mean_absolute_difference_in_changes_between_members_as_percent_of_their_mean_size": null}}}, {"quantity": "the film's gap, in eV", "methods_and_checks": ["Single points, in VASP unless another code is named, on r²SCAN+rVV10 structures that the learned potential PET-MAD searched, at 0 K with static nuclei. One-shot HSE06 is HSE06's energy and levels on r²SCAN+rVV10's orbitals, without self-consistency. The crystals' ionisation energies in HSE06, one-shot or self-consistent, against 9 from photoemission on oxides and GaN: 7% off on average (our mark is 10%), and 3 are too large in size; the changes between them are 71% off (mark 50%), and 24 of 27 go the right way. This missed our marks. A search with twice the effort, from another seed, found a lower form, by over 0.02 J/m², in 3 of 34 films with an ending or moved ions that keep their phase. The largest gain was 0.09 J/m², or 8% of their mean surface energy. The records give the forms so found, but a film with no such start may have missed as much. With hydrogen on the faces, the levels depend on which of several nearly tied arrangements is lowest. In 33 of our first 94 watered films with several forms, those within 0.1 eV of each other differed by over 0.5 eV in the vacuum's step, and by up to 1.9 eV, or 30% of an ionisation energy. One-shot gaps are wider than self-consistent ones by 10% in TiO2, 32% in CeO2, and within 5% of them in our other compounds that had both."], "members": [{"member": "HfO2", "r²SCAN+rVV10": 3.71, "one-shot HSE06": 4.39}, {"member": "ZrO2", "r²SCAN+rVV10": 3.8, "one-shot HSE06": 4.47}, {"member": "Hf0.5Zr0.5O2", "r²SCAN+rVV10": 3.73, "one-shot HSE06": 4.41}], "agreement": {"margin": 0.05, "one-shot HSE06 against r²SCAN+rVV10": {"on_each_member's_sign": {"agree": 3, "disagree": 0}, "on_each_pair's_order": {"agree": 2, "disagree": 0, "too_close_to_tell": 1}, "mean_difference": 0.677, "mean_absolute_difference_as_percent_of_the_mean_size": 18.1, "mean_absolute_difference_in_changes_between_members_as_percent_of_their_mean_size": 11.1}}}, {"quantity": "the crystal's ionisation energy through the film's faces, as their mean, in eV", "methods_and_checks": ["Single points, in VASP unless another code is named, on r²SCAN+rVV10 structures that the learned potential PET-MAD searched, at 0 K with static nuclei. One-shot HSE06 is HSE06's energy and levels on r²SCAN+rVV10's orbitals, without self-consistency. The crystals' ionisation energies in HSE06, one-shot or self-consistent, against 9 from photoemission on oxides and GaN: 7% off on average (our mark is 10%), and 3 are too large in size; the changes between them are 71% off (mark 50%), and 24 of 27 go the right way. This missed our marks. A search with twice the effort, from another seed, found a lower form, by over 0.02 J/m², in 3 of 34 films with an ending or moved ions that keep their phase. The largest gain was 0.09 J/m², or 8% of their mean surface energy. The records give the forms so found, but a film with no such start may have missed as much. With hydrogen on the faces, the levels depend on which of several nearly tied arrangements is lowest. In 33 of our first 94 watered films with several forms, those within 0.1 eV of each other differed by over 0.5 eV in the vacuum's step, and by up to 1.9 eV, or 30% of an ionisation energy. One-shot gaps are wider than self-consistent ones by 10% in TiO2, 32% in CeO2, and within 5% of them in our other compounds that had both."], "members": [{"member": "HfO2", "r²SCAN+rVV10": 4.47, "one-shot HSE06": 5.21}, {"member": "ZrO2", "r²SCAN+rVV10": 4.62, "one-shot HSE06": 5.35}, {"member": "Hf0.5Zr0.5O2", "r²SCAN+rVV10": 4.55, "one-shot HSE06": 5.28}], "agreement": {"margin": 0.05, "one-shot HSE06 against r²SCAN+rVV10": {"on_each_member's_sign": {"agree": 3, "disagree": 0}, "on_each_pair's_order": {"agree": 3, "disagree": 0}, "mean_difference": 0.733, "mean_absolute_difference_as_percent_of_the_mean_size": 16.1, "mean_absolute_difference_in_changes_between_members_as_percent_of_their_mean_size": 6.7}}}, {"quantity": "the energy of the change from the bare film, against free NH3 at 0 K, in eV for each (NH3 taken up)", "methods_and_checks": ["Single points, in VASP unless another code is named, on r²SCAN+rVV10 structures that the learned potential PET-MAD searched, at 0 K with static nuclei. One-shot HSE06 is HSE06's energy and levels on r²SCAN+rVV10's orbitals, without self-consistency. r²SCAN+rVV10's adsorption energies of water, with no vibrations, against 10 heats measured on oxides' powders: 39% off on average (our mark is 25%), and 10 are too large in size; the changes between them are 59% off (mark 50%), and 26 of 33 go the right way. This missed our marks. r²SCAN+rVV10's adsorption energies of water and ammonia, with no vibrations, against 6 from thermal desorption off single faces of TiO2 and MgO: 24% off on average (our mark is 25%), and 5 are too large in size; the changes between them are 40% off (mark 50%), and 6 of 6 go the right way. This met our marks. r²SCAN+rVV10's surface energies with water, against 7 measured on powders: 62% off on average (our mark is 25%), and 0 are too large in size; the changes between them are 92% off (mark 50%), and 13 of 17 go the right way. This missed our marks. A search with twice the effort, from another seed, found a lower form, by over 0.02 J/m², in 3 of 34 films with an ending or moved ions that keep their phase. The largest gain was 0.09 J/m², or 8% of their mean surface energy. The records give the forms so found, but a film with no such start may have missed as much."], "members": [{"member": "HfO2", "r²SCAN+rVV10": -1.101, "r²SCAN": -0.921, "PBEsol": -0.917, "LDA": -1.283, "one-shot HSE06": -0.76}, {"member": "ZrO2", "r²SCAN+rVV10": -1.003, "r²SCAN": -0.833, "PBEsol": -0.839, "LDA": -1.195, "one-shot HSE06": -0.701}, {"member": "Hf0.5Zr0.5O2", "r²SCAN+rVV10": -1.048, "r²SCAN": -0.875, "PBEsol": -0.876, "LDA": -1.235, "one-shot HSE06": -0.728}], "agreement": {"margin": 0.03, "all methods": {"on_each_member's_sign": {"agree": 3, "disagree": 0}, "on_each_pair's_order": {"agree": 2, "disagree": 0, "too_close_to_tell": 1}}, "r²SCAN against r²SCAN+rVV10": {"on_each_member's_sign": {"agree": 3, "disagree": 0}, "on_each_pair's_order": {"agree": 3, "disagree": 0}, "mean_difference": 0.174, "mean_absolute_difference_as_percent_of_the_mean_size": 16.6, "mean_absolute_difference_in_changes_between_members_as_percent_of_their_mean_size": 10.2}, "PBEsol against r²SCAN+rVV10": {"on_each_member's_sign": {"agree": 3, "disagree": 0}, "on_each_pair's_order": {"agree": 3, "disagree": 0}, "mean_difference": 0.173, "mean_absolute_difference_as_percent_of_the_mean_size": 16.5, "mean_absolute_difference_in_changes_between_members_as_percent_of_their_mean_size": 20.4}, "LDA against r²SCAN+rVV10": {"on_each_member's_sign": {"agree": 3, "disagree": 0}, "on_each_pair's_order": {"agree": 3, "disagree": 0}, "mean_difference": -0.187, "mean_absolute_difference_as_percent_of_the_mean_size": 17.8, "mean_absolute_difference_in_changes_between_members_as_percent_of_their_mean_size": 10.2}, "one-shot HSE06 against r²SCAN+rVV10": {"on_each_member's_sign": {"agree": 3, "disagree": 0}, "on_each_pair's_order": {"agree": 2, "disagree": 0, "too_close_to_tell": 1}, "mean_difference": 0.321, "mean_absolute_difference_as_percent_of_the_mean_size": 30.6, "mean_absolute_difference_in_changes_between_members_as_percent_of_their_mean_size": 39.8}}}, {"quantity": "the mean surface stress, in N/m", "methods_and_checks": ["Single points, in VASP unless another code is named, on r²SCAN+rVV10 structures that the learned potential PET-MAD searched, at 0 K with static nuclei. One-shot HSE06 is HSE06's energy and levels on r²SCAN+rVV10's orbitals, without self-consistency. It hasn't been checked against measurements. A search with twice the effort, from another seed, found a lower form, by over 0.02 J/m², in 3 of 34 films with an ending or moved ions that keep their phase. The largest gain was 0.09 J/m², or 8% of their mean surface energy. The records give the forms so found, but a film with no such start may have missed as much."], "members": [{"member": "HfO2", "r²SCAN+rVV10": 0.55}, {"member": "ZrO2", "r²SCAN+rVV10": 0.63}, {"member": "Hf0.5Zr0.5O2", "r²SCAN+rVV10": 0.62}]}]}